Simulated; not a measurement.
{"formula": "Ba2MnZrSe5", "space_group": "Cmc2_1", "property": "lattice thermal conductivity", "of": {"temperature_K": 300}, "method": {"name": "the phonons' Boltzmann equation with three-phonon, four-phonon and isotope scattering but none by spins, and wave-like tunnelling between branches, on forces from r²SCAN+rVV10", "program": "The DFT code, phono3py 4.13 and FourPhonon 1.3, with our own scripts for the force constants", "known_error": "In our test of r²SCAN near 300 K on 44 crystals that are bonded in three dimensions, it lay typically 13% above single crystals' measured values and 50% above polycrystals', and one in ten was off by a factor of 2. None of those was a metal or a magnet, or held hydrogen."}, "notes": ["The crystal is taken as perfectly ordered, and any mixing of its elements on one kind of site, as in a solid solution, would usually lower the conductivity, and greatly if their masses differ widely.", "The conductivity is a mean over directions, for the perfect lattice as it is at 0 K, whether or not that survives to this temperature.", "The force constants were fitted to the forces in 40 randomly displaced supercells, with Born charges found by perturbation theory with PBEsol+U, on the crystal as relaxed in that, with a U of 3.9 eV on Mn.", "The strongest bonds set the cubic forces' share, which says little of a loosely held atom.", "The carriers' medians are weighted by the heat that each mode carries, and that of the free path needn't be the product of the other two. These medians follow whichever modes still carry the heat, so more scattering can raise them.", "The carriers' speed along a direction is only its part that way, and the figures that name no direction are of the mean.", "Branches are counted from the lowest at each wavevector.", "The phonons' mesh has 390 wavevectors, and a listed mode's share of the heat is that of all its equivalent wavevectors together. The modes nearest Γ also stand for the longer waves that the mesh misses, so their shares, and those of the lowest frequencies, depend on the mesh.", "Tunnelling between branches is in the conductivity, and is left out of the shares of the heat and of the medians.", "An element's sites are numbered in the order in which the structure lists them.", "The heat capacity and the diffusivity too are the vibrations' alone.", "Wavevectors q are in the reciprocal axes of the conventional cell. After ≡ comes the shortest equivalent one.", "The remaining notes are on the crystal's structure and ground state.", "Without a U, the gap in r²SCAN+rVV10 of a compound with moments on an open d shell can be several times too narrow.", "r²SCAN+rVV10 can choose the wrong magnetic order, or give one to a crystal that really has none."], "values": {"conductivity_W_per_m_K": 1.3, "conductivity_by_axis_W_per_m_K": {"a": 2.0, "b": 0.8, "c": 0.94}, "isotopically_pure_conductivity_W_per_m_K": 1.3, "conductivity_in_100_nm_grains_W_per_m_K": 1.0, "conductivity_by_axis_within_one_100_nm_grain_W_per_m_K": {"a": 1.7, "b": 0.6, "c": 0.7}, "frequency_below_which_heat_is_carried_in_100_nm_grains_cm-1": {"50%": 40, "90%": 100}, "percent_of_heat_by_the_lowest_three_branches_in_100_nm_grains": 51, "lattice_thermal_diffusivity_mm2_per_s": 0.89, "isochoric_heat_capacity_MJ_per_m3_K": 1.42, "heat_carriers": {"median_free_path_nm": 19, "median_speed_km_per_s": 1.7, "median_lifetime_ps": 9.8, "percent_of_heat_capacity_that_carries_half_the_heat": 0.89}, "heat_carriers_along_the_best_direction": {"median_speed_km_per_s": 1.4, "median_lifetime_ps": 7.9, "percent_of_heat_capacity_that_carries_half_the_heat": 1.1}, "heat_carriers_along_the_worst_direction": {"median_speed_km_per_s": 1.4, "median_lifetime_ps": 17, "percent_of_heat_capacity_that_carries_half_the_heat": 0.18}, "frequency_below_which_heat_is_carried_cm-1": {"50%": 32, "90%": 91}, "percent_of_heat_by_frequency_cm-1": {"0 to 20": 28, "20 to 40": 33, "40 to 60": 18, "60 to 80": 9, "80 to 100": 5, "100 to 120": 3, "over 120": 5}, "percent_of_heat_by_branch": {"1": 22, "2": 19, "3": 19, "4": 8, "5": 5, "6": 2, "7 to 54": 25}, "modes_that_carry_the_most_heat": [{"branch": 3, "at": "q = (0, 0, 1/5)", "equivalent_wavevectors": 2, "frequency_cm-1": 17, "speed_km_per_s": 3.3, "lifetime_ps": 40, "percent_of_heat": 2.8}, {"branch": 3, "at": "q = (0, 1/3, 1/5)", "equivalent_wavevectors": 4, "frequency_cm-1": 26, "speed_km_per_s": 3.0, "lifetime_ps": 21, "percent_of_heat": 2.3}, {"branch": 3, "at": "q = (0, 1/3, 0)", "equivalent_wavevectors": 2, "frequency_cm-1": 20, "speed_km_per_s": 3.1, "lifetime_ps": 31, "percent_of_heat": 2.3}, {"branch": 4, "at": "q = (1/13, 1/3, 1/5)", "equivalent_wavevectors": 8, "frequency_cm-1": 37, "speed_km_per_s": 3.3, "lifetime_ps": 9.2, "percent_of_heat": 2.3}, {"branch": 2, "at": "q = (1/13, 0, 1/5)", "equivalent_wavevectors": 4, "frequency_cm-1": 17, "speed_km_per_s": 2.1, "lifetime_ps": 41, "percent_of_heat": 2.2}, {"branch": 3, "at": "q = (1/13, 0, 0)", "equivalent_wavevectors": 2, "frequency_cm-1": 25, "speed_km_per_s": 3.9, "lifetime_ps": 19, "percent_of_heat": 2.2}, {"branch": 1, "at": "q = (1/13, 0, 1/5)", "equivalent_wavevectors": 4, "frequency_cm-1": 15, "speed_km_per_s": 1.9, "lifetime_ps": 48, "percent_of_heat": 2.1}, {"branch": 1, "at": "q = (0, 0, 1/5)", "equivalent_wavevectors": 2, "frequency_cm-1": 10, "speed_km_per_s": 1.9, "lifetime_ps": 91, "percent_of_heat": 2.0}], "heat_capacity_weighted_anharmonic_linewidth_percent_of_frequency": 3.0, "cubic_forces_at_classical_thermal_displacements_percent_of_harmonic": 20, "four_phonon_percent_of_heat_carrying_phonons_scattering": 9, "tunnelling_percent_of_conductivity": 14}, "structure": {"cell": {"a": 4.17, "b": 18.48, "c": 13.121}, "sites": [["Ba", "4a", 0, 0.1116, 0], ["Ba", "4a", 0, 0.127, 0.374], ["Mn", "4a", 0, 0.4389, 0.2429], ["Zr", "4a", 0, 0.2073, 0.6682], ["Se", "4a", 0, 0.0603, 0.6372], ["Se", "4a", 0, 0.2873, 0.0334], ["Se", "4a", 0, 0.3059, 0.3102], ["Se", "4a", 0, 0.3483, 0.6835], ["Se", "4a", 0, 0.5007, 0.4077]], "relaxed_in": "r²SCAN+rVV10", "starting_structure": "a calculated one from the Alexandria database"}, "ground_state": {"method": "r²SCAN+rVV10", "program": "dft", "energy_above_hull_meV_per_atom": 27, "magnetic_order": "antiferromagnetic"}, "notes_on_the_results": {"notes": ["The forces are those of the antiferromagnetic state that was calculated, at 0 K. Its spins then have less symmetry than the crystal, so the fit averages the force constants over their domains, and misses the harmonic forces by 0.3%. Heat that the spins carry is left out, and so is their scattering of phonons. That scattering would lower the lattice's part, above all where the spins are disordered. In our test at 300 K, MnF₂, MnO and MnTe, and NiO and Fe₂O₃ with a U, came out at 0.7 to 1.4 times their measured conductivities, but Cr₂O₃ at 3.4 times.", "The conductivity would be 9% higher without four-phonon scattering, and 2% lower in the relaxation-time approximation.", "Our own correction for the longest sound waves, which phono3py's mesh samples poorly, gives 12% of the conductivity.", "The grains' walls are taken to scatter every phonon. The conductivity in grains includes 0.17 W/(m K) of tunnelling, which was calculated again with the walls' scattering added to the modes' widths. The values by axis within one grain include tunnelling.", "Tunnelling isn't calculated again for the mean values without four-phonon scattering and with one isotope of each element, but is held at 0.17 W/(m K).", "By the fitted force constants, the lowest optical mode at Γ is 34 cm⁻¹, with 50% of its kinetic energy on Se (17% on Se1 and 15% on Se2), 35% on Ba (20% on Ba1 and 14% on Ba2) and 10% on Zr; and the lowest mode of the waves that double the cell, at the zone-boundary point q = (1, 0, 0) ≡ (0, 1, 0), is 22 cm⁻¹, moving the atoms mostly along c, with 50% of its kinetic energy on Ba (29% on Ba2 and 21% on Ba1), 36% on Se (13% on Se4 and 12% on Se2) and 12% on Zr. Under 40 cm⁻¹ the fit can be off by tens of cm⁻¹, and can hide a weak instability. A mode can be low because its atoms are heavy, so these shares needn't show which atom is held most loosely.", "A separate calculation of its harmonic spectrum, by frozen waves, found no imaginary mode at its own wavevectors."]}, "run_times": {"this_property": ["Drawing of randomly displaced supercells: 2 s on 4 vCPUs (AMD EPYC).", "r²SCAN+rVV10 single point, 44 runs (spin-polarised): from 35 s (108 atoms, 2 k-points) to 11 min (180 atoms, 2×2×2 k-mesh) on 16 vCPUs, summing to 1.9 h.", "PBEsol+U single point, 3 runs (36 atoms, spin-polarised): from 20 s (12 k-points) to 84 s (48 k-points) on 16 vCPUs (Intel Xeon), summing to 2.5 min.", "PBEsol+U relaxation (36 atoms, 24 k-points, spin-polarised, 7 steps): 2.0 min on 16 vCPUs (Intel Xeon).", "PBEsol+U single point with band energies, 2 runs (36 atoms, 40 k-points, spin-polarised): 2.6 min (bands at 25 k-points) and 5.2 min (bands at 78 k-points) on 16 vCPUs (Intel Xeon).", "PBEsol+U DFPT permittivity and Born charges with their ground state (36 atoms, 40 k-points, further k-points of its own for the field's response, spin-polarised): 15 min on 16 vCPUs (Intel Xeon).", "phono3py and FourPhonon, phonon Boltzmann transport with three-phonon scattering and randomly sampled four-phonon processes, after a fit of force constants to given forces (18 atoms, 390 three-phonon q-points): 3.9 min on 16 vCPUs (AMD EPYC).", "Together these used 39 vCPU-hours."]}}